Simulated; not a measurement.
{"formula": "Ni2Pt3Ag", "space_group": "P4/mmm", "property": "optical response and colour of a metal", "method": {"name": "r²SCAN", "program": "dft", "known_error": "In our tests on 21 metals, its reflectance near 633 nm missed the measured one by 4 percentage points in the median, but by 19 to 28 in copper, TiN and AuAl₂, and in an earlier test by 38 in VN."}, "notes": ["The spectrum is that of independent particles, without local fields or spin–orbit coupling. The free electrons' damping isn't calculated, but taken as 0.1 eV. The transitions between bands are smeared by 0.1 eV, and their lifetimes, which would smooth peaks and dips, are left out.", "A reflectance is a flat surface's at normal incidence, and the colour is that of its mirror reflection in daylight. They and ε are means over polarisations. The film is free-standing and has that mean ε, and the sunlight is AM1.5G. The sphere is far smaller than the wavelength, and a value for a range is a mean over photon energy.", "These are the figures of the magnetic order that is given, and can change much with that order. The plasma energy and colour can be far off if the moments are false.", "The lowest plasmon is taken as the first energy at which ε₁ rises through zero with an ε₂ under 2, or under 5 if that zero is sharp.", "The remaining notes are on the crystal's structure and ground state.", "r²SCAN can give a metal moments that are too large, or that the real one lacks, and can choose the wrong order."], "values": {"unscreened_plasma_energy_of_free_electrons_eV": 6.24, "least_unscreened_plasma_energy_over_polarisations_eV": 5.02, "polarisation_of_plasmon_and_onset": "across c", "lowest_plasmon_eV": null, "interband_onset_eV": null, "reflectance_percent": {"450 nm": 64, "550 nm": 66, "633 nm": 68, "650 nm": 68}, "permittivity_at_633_nm": {"ε1": -13, "ε2": 22}, "interband_ε2": {"0.5 eV": 103, "0.75 eV": 63, "1 eV": 45, "1.25 eV": 35, "1.5 eV": 27, "2 eV": 20, "3 eV": 11, "5 eV": 4.9}, "plasmonic_quality_−ε1/ε2_at_633_nm": 0.6, "colour_CIELAB": {"L*": 85, "a*": 0, "b*": 2, "C*": 2}, "sunlight_absorbed_by_an_opaque_piece_percent": 28, "daylight_through_a_10_nm_film_percent": 20, "width_of_hyperbolic_range_eV": 0.0, "absorption_of_a_small_sphere_in_water_um2_per_um3": {"400 to 700 nm": 15, "700 to 1350 nm": 3.3}, "mean_interband_ε2_from_800_to_2500_nm": 50}, "structure": {"cell": {"a": 2.746, "c": 11.258}, "sites": [["Ni", "2g", 0, 0, 0.157], ["Pt", "1c", 0.5, 0.5, 0], ["Pt", "2h", 0.5, 0.5, 0.3085], ["Ag", "1b", 0, 0, 0.5]], "relaxed_in": "r²SCAN", "starting_structure": "a calculated one from the Alexandria database"}, "ground_state": {"method": "r²SCAN", "program": "dft", "energy_above_hull_meV_per_atom": 26, "magnetic_order": "ferromagnetic"}, "notes_on_the_results": {"notes": ["The free electrons' plasma energy is 6.24 eV (6.8 across c and 5.0 along c). The plasmon is given for light polarised across c, where the crystal conducts best. That polarisation's ε₁ first rises through zero at 7.61 eV, but with an ε₂ of 3.4 that is too damped to count as a plasmon. With such a loss a zero counts only if its width is under a fifth of its energy, and this one's width is 6.16 eV. That polarisation has no plasmon up to 24 eV.", "For light polarised across c, the ε₂ of the transitions between bands is already over 1 at 0.3 eV, the lowest energy that is looked at, so no onset is given.", "At 633 nm, depending on the polarisation, it reflects 70% across c and 64% along c, a contrast of 5 points by the unrounded values.", "The absorption of a small sphere of it in water has no strong, clear peak between 0.5 and 5 eV, but rises to 104 μm² per μm³ by 5 eV. The sphere's plasmon needs ε₁ near −3.5 and a small ε₂.", "From 6.28 eV to 7.61 eV, ε₁ is negative for one polarisation and positive for another. But to count as hyperbolic it has to be larger in size than ε₂ in both, and no such range is 0.05 eV wide. Within that stretch it comes nearest at 6.58 eV, where ε is −0.44 + 4.5i across c and 0.39 + 4.0i along c."]}, "run_times": {"this_property": ["r²SCAN single point with independent-particle optics (6 atoms, 1,296 k-points, 324-point k-mesh for the optics, 111 bands, k·p interpolation between the k-points, spin-polarised): 62 s on 4 vCPUs (AMD EPYC)."]}}